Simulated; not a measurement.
{"material": "amorphous Al₄₂Hf₃₆Y₂₂ oxide", "nominal_atomic_percent": {"Al": 15.67, "Hf": 13.43, "O": 62.69, "Y": 8.21}, "how_its_cells_were_made": "The learned potential PET-MAD-S 1.6 cooled 6 melts of about 100 atoms (starting temperature 3900 to 4400 K) at 85 to 97 K/ps, with its pressure corrected to DFT's, to 45% of their starting temperature, and then to 300 K in a few ps. VASP, in r²SCAN+rVV10 without spin, then relaxed each glass's atoms and volume at 0 K. Springs kept the hot anions from pairing. So fast a quench leaves more disorder than a real glass has, and the composition may really crystallise or unmix.", "cell": "Number 3 of 6. One cell's values scatter about the glass's.", "atoms_in_the_cell": {"Al": 15, "Hf": 13, "O": 62, "Y": 9}, "structure": {"method": "A learned potential's quench, last relaxed in r²SCAN+rVV10 by our DFT code.", "cubic_cell_side_angstrom": 10.614, "positions_angstrom": {"Al": [[4.38, 9.0, 7.18], [9.28, 2.98, 0.75], [3.47, 8.18, 4.27], [0.29, 9.95, 2.74], [4.19, 2.55, 4.85], [0.31, 7.97, 4.92], [10.34, 5.85, 0.06], [1.27, 6.91, 2.51], [6.73, 9.13, 9.23], [5.86, 5.47, 9.15], [8.39, 8.06, 3.71], [7.07, 1.54, 9.38], [3.72, 6.27, 6.76], [1.66, 1.72, 0.54], [3.39, 9.4, 9.47]], "Hf": [[4.1, 5.28, 3.4], [7.31, 5.44, 1.57], [4.7, 2.89, 0.63], [0.24, 9.24, 10.51], [7.08, 6.87, 6.79], [2.57, 5.02, 10.49], [0.1, 1.25, 8.36], [7.68, 10.54, 1.6], [8.97, 9.43, 7.1], [9.37, 1.47, 5.14], [9.14, 4.12, 8.37], [3.73, 0.13, 2.25], [6.84, 2.55, 3.24]], "O": [[2.43, 5.3, 7.33], [3.47, 10.43, 7.95], [9.9, 8.92, 3.84], [7.92, 1.71, 0.41], [0.46, 6.42, 4.07], [5.36, 3.83, 4.13], [0.05, 8.22, 6.63], [7.98, 3.0, 4.97], [7.42, 2.86, 8.28], [1.65, 0.28, 1.93], [5.92, 8.48, 6.46], [0.71, 5.13, 9.4], [1.81, 8.66, 9.45], [0.33, 2.62, 1.33], [9.8, 2.64, 7.05], [6.18, 3.74, 1.58], [5.01, 8.72, 8.95], [7.26, 0.03, 8.54], [3.49, 4.51, 1.61], [1.75, 1.91, 7.23], [9.83, 10.07, 8.89], [1.31, 0.59, 9.88], [5.34, 1.63, 9.81], [3.48, 6.7, 10.32], [8.04, 0.06, 5.84], [4.68, 4.26, 9.68], [7.86, 8.11, 8.26], [10.13, 7.45, 10.01], [3.01, 7.0, 2.8], [9.88, 2.63, 9.6], [0.33, 0.68, 4.06], [4.51, 9.1, 3.11], [5.69, 6.23, 2.55], [8.93, 4.76, 0.09], [0.99, 5.68, 1.28], [6.42, 6.32, 10.59], [5.64, 1.11, 2.06], [7.23, 9.16, 3.07], [8.47, 6.53, 2.83], [10.06, 5.22, 6.89], [2.59, 2.93, 10.07], [1.8, 8.81, 4.45], [3.07, 7.81, 7.28], [5.73, 1.53, 4.79], [2.82, 3.83, 4.45], [3.18, 2.01, 1.6], [4.0, 6.6, 5.05], [10.6, 3.25, 4.57], [7.47, 5.33, 8.25], [7.27, 5.43, 5.45], [9.64, 10.2, 1.38], [5.26, 5.92, 7.51], [3.12, 1.21, 4.22], [8.31, 7.89, 5.49], [0.81, 8.43, 1.76], [3.8, 9.76, 0.53], [4.37, 2.93, 6.58], [8.21, 1.06, 3.29], [10.47, 0.22, 6.55], [8.49, 3.79, 2.41], [3.97, 9.54, 5.51], [6.79, 9.22, 0.37]], "Y": [[6.13, 10.02, 4.8], [4.91, 7.76, 1.04], [1.46, 2.44, 3.23], [2.04, 0.01, 5.79], [9.17, 4.96, 4.42], [1.1, 7.01, 8.12], [3.66, 2.03, 8.35], [1.19, 3.88, 6.31], [6.46, 3.63, 6.4]]}}, "density": {"method": "The volume that VASP's r²SCAN+rVV10 gave after the learned potential's quench.", "known_error": "It was 4% from the measured density (root mean square) in 45 oxide glasses and dense films.", "g_per_cm3": 6.27}, "thermal_conductivity": {"method": "Calculated by the harmonic theory of Allen and Feldman, in r²SCAN+rVV10 without spin, by our plane-wave PAW DFT code. That relaxed the cell's atoms again at its volume, to 0.003 eV/Å, and found its force constants by perturbation theory, at 500 eV and Γ. They were interpolated to 4×4×4 wavevectors, with the long-ranged forces of the Born charges. A mode's diffusivity sums its couplings to the others by the heat flux, and we gave that sum's delta function a Gaussian's standard deviation of 1.3 meV, which is four spacings of the lower half of the modes. The modes have Bose–Einstein statistics, and the structure is frozen at every temperature. Anharmonicity, the long free paths of sound waves, any electrons' heat and a film's interfaces are left out.", "known_error": "It usually reads low, and it failed its check on films. For about 55 bulk oxide glasses at room temperature, it gave a median 0.8 of the measured value, and 0.65 to 1.1 for eight in ten. About a quarter of those were measured as diffusivities, which we multiplied by our own heat capacities. For 19 oxide and nitride films the median was 0.8 too, but that range was 0.5 to 1.6, and it predicted the changes between one laboratory's films no better than assuming none. In–Zn and In–Ga–Zn oxides read 0.45 to 0.75, and no oxide of Hf or Zr could be checked. Other temperatures are nearly unchecked, and the cold values can be much lower still, as Si₃N₄'s was at 100 K.", "at_300_k_w_per_m_k": 0.89, "along_x_y_and_z_at_300_k_w_per_m_k": [0.899, 0.905, 0.865], "by_temperature_w_per_m_k": {"100 K": 0.405, "150 K": 0.581, "200 K": 0.717, "250 K": 0.817, "300 K": 0.89, "400 K": 0.982, "500 K": 1.04, "600 K": 1.07}}, "dielectric_response": {"method": "Perturbation theory in r²SCAN+rVV10 by our DFT code, on a shifted 2×2×2 mesh, with the ions' part from the harmonic modes at Γ. One soft mode can dominate that part in a cell.", "known_error": "These weren't themselves checked against measurements. In 356 oxide cells both constants were a median 2% above those of a method in VASP, whose static constant erred by about 25% against measured oxides. That one was 1.6 to 1.8 times too high for five of nine films with much La or Zr, and only 0.4 to 0.6 of the four highest measured constants, those of Nb₂O₅, SrTa₂O₆, LaLuO₃ and a bismuth borate.", "electronic_dielectric_constant": 3.7, "static_dielectric_constant": 17.1, "mean_born_charges_e": {"Al": 2.9, "Hf": 4.72, "O": -2.23, "Y": 3.73}}, "run_times": ["r²SCAN+rVV10 relaxation, perturbation theory with a field and Allen–Feldman sums in our DFT code (99 atoms): 569 s on 16 vCPUs (AMD EPYC)."]}